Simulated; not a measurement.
{"formula": "Mg2Sn", "space_group": "Fm-3m", "property": "point defect", "of": {"defect": "Ho on Mg's site"}, "method": {"name": "HSE06 supercell at one k-point, with the atoms held where r²SCAN left them after a search in PBEsol, and corrected for its size, with the 4f electrons of Ho held in the core, as many as Ho³⁺ has", "program": "VASP 6.6.1, with our DFT code for the band gap and the permittivities, our DFT code for the step to the valence-band top, and pydefect 0.10.1 for the correction", "known_error": "This sort of defect wasn't checked systematically, but donors' levels deeper than 0.1 eV were 0.3 eV from measured ones on average, and anion vacancies' 0.5 eV; any level at which the 4f shell of Ho gains or loses an electron is missing, and so is any charge that needs one. Any check of this hybrid's levels against measurement, here or in the notes, used r²SCAN's step from the supercell's highest filled level to the valence-band top. None was repeated with the hybrid's own step, which is used here. That step is calculated in our DFT code, and is taken to be the same in VASP."}, "notes": ["Charges from +1 to −1 were calculated, in a supercell of 48 atoms whose images lie 11.7 Å apart. There, at one mean-value k-point, away from Γ, VASP relaxed eleven defect structures with PBEsol, and then, with r²SCAN, the best at each charge that the defect held. A relaxation stops, often at its first step in the second functional, once it is predicted to gain under 4 meV more in the first or 8 meV in the second, and that gain is counted. One that runs out of steps may have up to 50 meV left. The size correction (after Kumagai and Oba) uses a static permittivity of 22.", "Only the nearest neighbours are listed, so longer bonds may be left out.", "The values leave out spin–orbit coupling.", "The remaining notes are on the crystal's structure and ground state.", "With spin–orbit coupling a gap in r²SCAN is usually too narrow, so it needn't be nearer the real one than the gap without."], "caution": "Some of these results are doubtful; see the notes after them.", "values": {"host_band_gap_eV": 0.2, "stable_charges": [1, 0], "further_charges_may_be_stable": true, "transition_levels": [{"charges": "+1/0", "above_valence_band_eV": null, "below_conduction_band_eV": null}]}, "structure": {"cell": {"a": 6.76}, "sites": [["Mg", "8c", 0.25, 0.25, 0.25], ["Sn", "4a", 0, 0, 0]], "relaxed_in": "r²SCAN", "starting_structure": "a measured one from the Crystallography Open Database"}, "ground_state": {"method": "r²SCAN", "program": "our DFT code", "energy_above_hull_meV_per_atom": 0, "magnetic_order": "none"}, "notes_on_the_results": {"notes": ["VASP then ran HSE06 on three of the defect's structures and on the perfect cell, with the atoms held. Those are the states that were stable in r²SCAN or might become so, and the hybrid hasn't tested any other charge. The valence-band top is the perfect cell's highest level, moved by HSE06's own step from its k-point to the true top, and the gap of 0.2 eV is HSE06's by our DFT code. The step from the perfect cell's highest filled level to the valence-band top is 0.58 eV, by two HSE06 runs in our DFT code on r²SCAN's structures: the perfect supercell at its one k-point, and the crystal's own cell on a k-mesh. Having only one k-point shifts that level, usually downwards through the exact exchange, and counting the step from it cancels that error.", "A carrier is widely spread in the hybrid. In so small a cell its exchange with itself and the size correction then make its level too deep, so that isn't settled.", "As the Fermi level rises through the gap, the defect's charge goes from +1 to 0. (+1/0) isn't settled, and came out 0.10 eV above the valence-band top and 0.10 eV below the conduction-band bottom. No negative state was found to be stable in the gap (though −1 misses by under 0.01 eV).", "Counting from the valence-band top, the study from r²SCAN's energies, in the same gap, has (+1/0) at 0.14 eV.", "At a charge of +1, it has 4 Sn at 2.96 Å and 6 Mg at 3.43 Å, where Mg had 4 Sn at 2.93 Å and 6 Mg at 3.38 Å. At a charge of 0, with one unpaired electron, it has 4 Sn at 2.99 Å and 6 Mg at 3.41 to 3.44 Å, where Mg had 4 Sn at 2.93 Å and 6 Mg at 3.38 Å.", "At a charge of 0 a carrier has a wide orbital, which in so small a cell gains up to 0.11 eV too much by exchange with itself, so it may be bound that much less.", "The 4f electrons of Ho are held in the core, so any band edge, level or trapping that they would bring is left out. At a charge of −1 the extra electrons spread widely from each of the search's usual starting structures that settled in PBEsol, whose conduction band lies too low. So four distorted starting structures were relaxed again at a k-point where that band lies 0.54 eV higher. None gave a settled structure with those electrons localised in the gap. A DX centre isn't ruled out.", "The remaining notes are on the crystal's structure and ground state.", "In r²SCAN, a gap as narrow as this crystal's is often half the real one, or less."]}, "run_times": {"this_property": ["Our DFT code, r²SCAN single point (3 atoms, 5×5×5 k-mesh): 3 s on 4 vCPUs (Intel Xeon 6975P-C).", "Our DFT code, HSE06 single point with band energies (3 atoms, 6×6×6 k-mesh, bands at 2 k-points): 15 s on 16 vCPUs (Intel Xeon).", "Our DFT code, r²SCAN single point with band energies (3 atoms, 6×6×6 k-mesh, bands at 4 k-points): 3 s on 4 vCPUs (AMD EPYC).", "Our DFT code, r²SCAN DFPT Γ-point phonons, permittivity and Born charges with their ground state (3 atoms, 6×6×6 k-mesh, 9×9×9 k-mesh for the density and further k-points of its own for the field's response): 38 s on 4 vCPUs (AMD EPYC).", "pydefect, finite-size charge corrections, 14 runs: 1 to 3 s each on 4 vCPUs (AMD EPYC), summing to 29 s.", "Our DFT code, HSE06 single point of the perfect supercell for the step to the valence-band top (48 atoms, 1 k-point): 18 s on 16 vCPUs (Intel Xeon).", "Our DFT code, HSE06 single point with band edges for the step to the valence-band top (3 atoms, 392 k-points): 9 s on 16 vCPUs (Intel Xeon).", "Its runs, timed or not, include those on the perfect crystal, and the semilocal search for the defect's structures."]}}